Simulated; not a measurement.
{"title": "Br₂ breaking the last Si–Si back bond of (*Si)SiBr₃, on Si(111), with one H on each top Si atom", "sort": "cleavage of the last back bond", "process": "chemical etching, by neutral molecules or atoms in a vacuum, with no ions, light or solvent", "equation": "(*Si)SiBr₃ + Br₂(g) → *SiBr + SiBr₄(g)", "notation": "A star marks an atom that is bound to the rest of the solid, a dot a dangling bond, and (g) one molecule or atom in the gas.", "surface": "Si(111), with one H on each top Si atom. In place of one H, a further Si atom with Br, Br and Br was bound to the surface.", "molecules": ["Br₂, bromine"], "series": [{"series": "A molecule breaks one of a surface atom's bonds (the proton's relay: none; the surface: Si(111), with one H on each top Si atom; the site: 1; the bond: to *Si (a back bond); the atom's end groups: Br₃; the atom's bonds to the solid: 1; the added atom: Si)", "what_changes": "the etchant", "here": "Br₂"}, {"series": "A molecule breaks one of a surface atom's bonds (the etchant: X₂; the proton's relay: none; the surface: Si(111), with one H on each top Si atom; the site: 1; the bond: to *Si (a back bond); the atom's end groups: X₃; the atom's bonds to the solid: 1; the added atom: Si)", "what_changes": "the halogen X", "here": "Br"}], "method": {"slab": "The slab was cut from the bulk crystal, with 3 bilayers and an H-capped back. The lowest bilayer and its H are held. For this record DFT relaxed all but the 27 held atoms of the slab's 75 (Si₅₅H₁₇Br₃), in a periodic cell of 11.53 by 11.53 Å at 120° (1.15 nm²) that is 27.5 Å high.", "dft": "Plane-wave PAW DFT, with a cutoff of 510 eV (around which the plane waves fade out), a 2×2 mesh of k-points shifted from Γ by 0.5 and 0.5 of a step, Gaussian smearing of 0.01 eV and a dipole correction. Each gas is one molecule in a box, at the same cutoff. Structures were converged on r²SCAN+rVV10's own forces, to 0.03 eV/Å unless a doubt says otherwise, by our optimiser, in which a learned potential only chooses the next point. Each energy is then a single point with a search for lower electronic states, magnetic ones included. The values in HSE06-D3(BJ), rev-vdW-DF2 and RPBE are such single points on r²SCAN+rVV10's structures, and not those methods' own minima or saddles. RPBE has no dispersion term, so can put a state that dispersion binds, as it does a large adsorbed molecule, far too high.", "search": "Paths were searched with the potential PET-MAD (PET-MAD-S 1.6, learned from r²SCAN without spin), with D3(BJ) added. From 1 choice of reacting atoms it relaxed 97 poses with the bonds half made, tried to climb from 6 of them to saddles, and drove the bonds from 26 other starts, and found 4 paths, repeats included. 4 of the lowest paths were then tried in DFT. The record gives one that runs downhill from the gas if there is one, and otherwise the lowest, preferring those without side reactions. Each saddle has a negative curvature in DFT, and was followed down on both sides. A lower path, or another reaction altogether, may exist. Any barrier between the gas and the path's start wasn't searched for in DFT. Beside those counts, a second search from 23 new starts, with another learned potential, offered DFT two further paths. The path that is given came from it. Paths that begin after some other reaction were refused. The lowest product was also sought by a second search, from new starts.", "clusters": "A value “on a cluster” is the slab's in HSE06-D3(BJ), plus the named method's less HSE06-D3(BJ)'s on H9Br5Si5, which is cut from each structure around the reacting atoms, with H on its 9 cut bonds. A gas is its own cluster. Those runs are the DFT code's, all-electron and scalar-relativistic, with the functionals in x2c-TZVPPall with added diffuse functions, and with no counterpoise correction. Whatever the cluster leaves out, such as most of a molecule's binding by dispersion, stays the hybrid's. As a test of the cut, the change from r²SCAN+rVV10 to HSE06-D3(BJ) in the barrier differs by 0.00 eV between cluster and slab, or 0% of that value.", "zero_point_terms": "They are harmonic, from the vibrations of 10 atoms at and around the reacting bonds, with all the others held.", "warnings": "The optimiser's points go through the program's interface for dynamics, which can warn of a trajectory's energy whenever the search jumps to an unrelated structure. A real change of electronic state at a given structure shows against its single point, and is then listed as a doubt."}, "known_errors": ["Where 17 saddles from the same search were set against experiments, mostly for small molecules on silicon and metals, r²SCAN+rVV10's energy from the gas was off by 0.38 eV on average (70% of their mean size), and too low in 16. Against seven measured activation energies of eliminations from silanes, halodisilanes and germanes in the gas, r²SCAN+rVV10 with zero-point terms was off by 0.18 eV on average (8%), and missed our mark on the changes between like reactions (0.28 eV off, or about 100% of their mean size). On those molecules ωB97M-V (7%) and CCSD(T) (5%) met our marks. The highest step of one atom's removal didn't predict the measured activation energies of eight whole etches of Si and SiO₂, and missed our mark. Three of those, all by halogens or their atoms, had a stage for which no path to a stable product was found, and the other five were off by 0.8 eV on average (about 80%).", "In a random 44 steps with a whole barrier, a harder search from another seed moved that by a mean 0.04 eV (3%), and lowered no highest saddle by over 0.05 eV, but in two it found only a barrier 0.3 or 0.5 eV (5 or 48%) higher. Of eight with a partial or stray path, it lowered one by 1.05 eV (75% of those barriers' mean). Of 11 with no barrier, it gave a saddle in one. ", "Energies are electronic ones, extrapolated to no smearing, with no zero-point, thermal or entropy terms and no spin–orbit coupling. They hold for this slab and coverage, and the slab's size wasn't varied for this case."], "doubts": ["In this step both of the molecule's halves form new bonds. A step in which one atom is taken and the rest escapes as a radical wasn't searched, and may be easier.", "Some of these results are doubtful; see the notes after them."], "reacting_bonds": {"mechanism_searched": "The reacting Si atom gains Br, and the Si atom from which it parts gains Br.", "site_and_mechanism": "directly", "bonds_to_form": ["Si72–Br76", "Si46–Br77"], "bonds_to_break": ["Br76–Br77", "Si72–Si46"]}, "outcome": "One saddle was found on the path.", "values": [{"quantity": "barrier", "definition": "The energy of the saddle less that of the path's start.", "eV": {"r²SCAN+rVV10": 1.43, "HSE06-D3(BJ)": 1.58, "rev-vdW-DF2": 1.3, "RPBE": 1.25, "ωB97M-V on a cluster": 1.95}, "agreement": "The slab's 3 methods with dispersion span 0.28 eV, or 20% of r²SCAN+rVV10's value.", "zero_point_term_to_add_eV": {"r²SCAN+rVV10": -0.02}}, {"quantity": "saddle's energy from the gas", "definition": "The energy of the saddle less that of the reactants apart. It's negative where the saddle lies below the gas's level.", "eV": {"r²SCAN+rVV10": 1.08, "HSE06-D3(BJ)": 1.15, "rev-vdW-DF2": 0.95, "RPBE": 1.55, "ωB97M-V on a cluster": 1.55}, "agreement": "The slab's 3 methods with dispersion agree on the sign, and span 0.20 eV, or 19% of r²SCAN+rVV10's value. RPBE, without dispersion, has the same sign as r²SCAN+rVV10.", "zero_point_term_to_add_eV": {"r²SCAN+rVV10": -0.01}}, {"quantity": "reverse barrier", "definition": "The energy of the saddle less that of the path's end.", "eV": {"r²SCAN+rVV10": 3.8, "HSE06-D3(BJ)": 3.71, "rev-vdW-DF2": 3.39, "RPBE": 4.02, "ωB97M-V on a cluster": 4.26}, "agreement": "The slab's 3 methods with dispersion span 0.41 eV, or 11% of r²SCAN+rVV10's value.", "zero_point_term_to_add_eV": {"r²SCAN+rVV10": -0.03}}, {"quantity": "largest rise", "definition": "Each method's own largest rise from one state to a later one, between the reactants and the products, among the states that it calculated. In r²SCAN+rVV10 it's from the path's start to the saddle.", "eV": {"r²SCAN+rVV10": 1.43, "HSE06-D3(BJ)": 1.58, "rev-vdW-DF2": 1.3, "RPBE": 1.55, "ωB97M-V on a cluster": 1.95}, "agreement": "The slab's 3 methods with dispersion span 0.28 eV, or 20% of r²SCAN+rVV10's value.", "zero_point_term_to_add_eV": {"r²SCAN+rVV10": -0.02}}, {"quantity": "adsorption energy", "definition": "The energy of the path's start less that of the reactants apart. It's negative where the gas binds, before it reacts. Only places near the reacting sites were searched.", "eV": {"r²SCAN+rVV10": -0.35, "HSE06-D3(BJ)": -0.43, "rev-vdW-DF2": -0.35, "RPBE": 0.3, "ωB97M-V on a cluster": -0.4}, "agreement": "The slab's 3 methods with dispersion agree on the sign, and span 0.08 eV, or 23% of r²SCAN+rVV10's value. RPBE, without dispersion, has the opposite sign to r²SCAN+rVV10.", "zero_point_term_to_add_eV": {"r²SCAN+rVV10": 0.01}}, {"quantity": "reaction energy", "definition": "The energy of the products apart less that of the reactants apart. It's negative where the step releases energy. The surface after was relaxed from this path's end, and may not be in its lowest form.", "eV": {"r²SCAN+rVV10": -2.43, "HSE06-D3(BJ)": -2.1, "rev-vdW-DF2": -2.15, "RPBE": -2.64, "ωB97M-V on a cluster": -2.29}, "agreement": "The slab's 3 methods with dispersion agree on the sign, and span 0.33 eV, or 14% of r²SCAN+rVV10's value. RPBE, without dispersion, has the same sign as r²SCAN+rVV10.", "zero_point_term_to_add_eV": {"r²SCAN+rVV10": 0.02}}, {"quantity": "reaction energy before anything leaves", "definition": "The energy of the path's end less that of the reactants apart.", "eV": {"r²SCAN+rVV10": -2.72, "HSE06-D3(BJ)": -2.56, "rev-vdW-DF2": -2.44, "RPBE": -2.47, "ωB97M-V on a cluster": -2.71}, "agreement": "The slab's 3 methods with dispersion agree on the sign, and span 0.28 eV, or 10% of r²SCAN+rVV10's value. RPBE, without dispersion, has the same sign as r²SCAN+rVV10.", "zero_point_term_to_add_eV": {"r²SCAN+rVV10": 0.02}}, {"quantity": "desorption energy of what leaves", "definition": "The energy of the products apart less that of the path's end. It includes the surface's relaxation afterwards, and no barrier to it was searched for.", "eV": {"r²SCAN+rVV10": 0.29, "HSE06-D3(BJ)": 0.46, "rev-vdW-DF2": 0.29, "RPBE": -0.17, "ωB97M-V on a cluster": 0.42}, "agreement": "The slab's 3 methods with dispersion agree on the sign, and span 0.17 eV, or 59% of r²SCAN+rVV10's value. RPBE, without dispersion, has the opposite sign to r²SCAN+rVV10.", "zero_point_term_to_add_eV": {"r²SCAN+rVV10": -0.01}}], "rate_constants": {"about": "log₁₀ of rates in s⁻¹ over one saddle at one site, by harmonic transition-state theory. Each takes its method's energies, and r²SCAN+rVV10's quantum vibrations of the atoms that the zero-point terms cover, with those under 50 cm⁻¹ raised to that. The spread is that of the methods with dispersion. It isn't the whole error, since tunnelling, other paths, anharmonic motion and the other atoms' entropy are left out. None is given where a barrier is too low for the theory, or from a molecule that the method binds by under 3kT. They haven't been checked against measurements, and aren't rates of growth or etching.", "tables": [{"of": "From the gas over the saddle. It's for a free site and an ideal gas at 1 Torr, and holds while adsorbed molecules mostly desorb again. None is given where they would mostly fill the site.", "rates": [{"celsius": 25, "log10_per_second": {"r²SCAN+rVV10": -17.0, "HSE06-D3(BJ)": -18.2, "rev-vdW-DF2": -14.8, "RPBE": -24.9, "ωB97M-V on a cluster": -25.0}, "spread_in_decades": 10.2}, {"celsius": 250, "log10_per_second": {"r²SCAN+rVV10": -8.9, "HSE06-D3(BJ)": -9.5, "rev-vdW-DF2": -7.6, "RPBE": -13.4, "ωB97M-V on a cluster": -13.4}, "spread_in_decades": 5.8}, {"celsius": 600, "log10_per_second": {"r²SCAN+rVV10": -4.4, "HSE06-D3(BJ)": -4.8, "rev-vdW-DF2": -3.6, "RPBE": -7.1, "ωB97M-V on a cluster": -7.1}, "spread_in_decades": 3.5}]}, {"of": "From the path's start over the saddle. The molecule can desorb instead, so this doesn't rank gases by how readily they react.", "rates": [{"celsius": 25, "log10_per_second": {"r²SCAN+rVV10": -11.8, "HSE06-D3(BJ)": -14.3, "rev-vdW-DF2": -9.5, "RPBE": null, "ωB97M-V on a cluster": -20.5}, "spread_in_decades": 11.0}, {"celsius": 250, "log10_per_second": {"r²SCAN+rVV10": -1.5, "HSE06-D3(BJ)": -2.9, "rev-vdW-DF2": -0.2, "RPBE": null, "ωB97M-V on a cluster": -6.4}, "spread_in_decades": 6.2}, {"celsius": 600, "log10_per_second": {"r²SCAN+rVV10": 4.0, "HSE06-D3(BJ)": 3.2, "rev-vdW-DF2": 4.8, "RPBE": null, "ωB97M-V on a cluster": 1.1}, "spread_in_decades": 3.7}]}, {"of": "Backwards from the path's end over the saddle. The molecule can desorb instead, so this doesn't rank gases by how readily they react.", "rates": [{"celsius": 25, "log10_per_second": {"r²SCAN+rVV10": -51.4, "HSE06-D3(BJ)": -49.8, "rev-vdW-DF2": -44.4, "RPBE": null, "ωB97M-V on a cluster": -59.1}, "spread_in_decades": 14.7}, {"celsius": 250, "log10_per_second": {"r²SCAN+rVV10": -23.9, "HSE06-D3(BJ)": -23.0, "rev-vdW-DF2": -19.9, "RPBE": null, "ωB97M-V on a cluster": -28.3}, "spread_in_decades": 8.4}, {"celsius": 600, "log10_per_second": {"r²SCAN+rVV10": -9.2, "HSE06-D3(BJ)": -8.7, "rev-vdW-DF2": -6.8, "RPBE": null, "ωB97M-V on a cluster": -11.9}, "spread_in_decades": 5.1}]}]}, "notes": ["A separate search over sites and conformers found no product of this equation alone that lies more than 0.05 eV below this path's."], "states": {"about": "All of these are r²SCAN+rVV10's, unless a key names another method. An atom's number is its place in the cell, and a bonded neighbour is any atom within about 1.3 times the sum of the covalent radii, which at a saddle can be a mere contact. Energies count from the surface before the step, with any arriving gas far away. An imaginary wavenumber is from DFT's curvature along a direction that the optimiser's model gave, so its size is a lower limit. Bader's charges are left out where their basins were doubtful, and on a slab with covalent bonds between like atoms, where their signs can mislead. Löwdin's are on another scale, and are too positive by the electrons that their orbitals miss, as their mean shows. A slab's gap and edges are those of the whole thin slab at its k-points, surface states and underside included, so they aren't the material's own. Those points omit Γ, so they can overstate even the slab's gap, and serve only to compare states. Where a molecule has no bound empty level, its LUMO is a state of its box. The dipole is the whole cell's, and is positive where its positive end is on top.", "in_order": [{"state": "the surface before the step", "is": "a minimum", "lengths_Å": {"Si72–Si46": 2.36}, "bonded_neighbours_Å": {"Si46": "Si43 2.36, Si45 2.36, Si37 2.36, Si72 2.36", "Si72": "Br73 2.22, Br75 2.22, Br74 2.22, Si46 2.36"}, "loewdin_charges_e": {"Si46": 0.01, "Si72": 0.7, "mean of all atoms": 0.04}, "gap_eV": {"r²SCAN+rVV10": 1.42, "HSE06-D3(BJ)": 1.85}, "band_edges_from_the_vacuum_eV": {"r²SCAN+rVV10": {"highest_filled": -5.33, "lowest_empty": -3.91}, "HSE06-D3(BJ)": {"highest_filled": -5.59, "lowest_empty": -3.74}}, "dipole_e_Å": -0.18}, {"state": "the arriving gas", "is": "a molecule of Br₂", "lengths_Å": {"Br76–Br77": 2.29}, "bonded_neighbours_Å": {"Br76": "Br77 2.29", "Br77": "Br76 2.29"}, "loewdin_charges_e": {"Br76": 0.03, "Br77": 0.03, "mean of all atoms": 0.03}, "homo_lumo_gap_eV": {"r²SCAN+rVV10": 2.65, "HSE06-D3(BJ)": 3.71}}, {"state": "the path's start", "is": "a minimum", "energy_eV": -0.35, "lengths_Å": {"Si72–Br76": 5.66, "Si46–Br77": 5.1, "Br76–Br77": 2.34, "Si72–Si46": 2.36}, "bonded_neighbours_Å": {"Si46": "Si45 2.36, Si37 2.36, Si43 2.36, Si72 2.36", "Si72": "Br73 2.22, Br74 2.22, Br75 2.22, Si46 2.36", "Br76": "Br77 2.34", "Br77": "Br76 2.34"}, "loewdin_charges_e": {"Si46": 0.01, "Si72": 0.7, "Br76": -0.06, "Br77": 0.04, "mean of all atoms": 0.04}, "gap_eV": {"r²SCAN+rVV10": 1.09, "HSE06-D3(BJ)": 1.69}, "dipole_e_Å": -0.31}, {"state": "the saddle", "is": "a saddle", "energy_eV": 1.08, "lengths_Å": {"Si72–Br76": 4.6, "Si46–Br77": 2.87, "Br76–Br77": 2.47, "Si72–Si46": 2.81}, "angles_deg": {"Br77–Br76–Si72": 23, "Si46–Si72–Br76": 87, "Br76–Br77–Si46": 163, "Si72–Si46–Br77": 53}, "imaginary_wavenumber_per_cm": 64, "bonded_neighbours_Å": {"Si46": "Si45 2.38, Si37 2.38, Si43 2.41, Si72 2.81, Br77 2.87", "Si72": "Br73 2.23, Br74 2.23, Br75 2.24, Br77 2.51, Si46 2.81", "Br76": "Br77 2.47", "Br77": "Br76 2.47, Si72 2.51, Si46 2.87"}, "loewdin_charges_e": {"Si46": 0.06, "Si72": 0.69, "Br76": -0.19, "Br77": 0.14, "mean of all atoms": 0.04}, "gap_eV": {"r²SCAN+rVV10": 0.67, "HSE06-D3(BJ)": 1.12}, "dipole_e_Å": -0.4}, {"state": "the path's end", "is": "a minimum", "energy_eV": -2.72, "lengths_Å": {"Si72–Br76": 2.2, "Si46–Br77": 2.26, "Br76–Br77": 4.18, "Si72–Si46": 6.13}, "bonded_neighbours_Å": {"Si46": "Br77 2.26, Si45 2.34, Si37 2.34, Si43 2.35", "Si72": "Br73 2.19, Br74 2.19, Br76 2.20, Br75 2.20", "Br76": "Si72 2.20", "Br77": "Si46 2.26"}, "loewdin_charges_e": {"Si46": 0.3, "Si72": 0.9, "Br76": -0.14, "Br77": -0.2, "mean of all atoms": 0.04}, "gap_eV": {"r²SCAN+rVV10": 1.42, "HSE06-D3(BJ)": 1.84}, "dipole_e_Å": -0.1}, {"state": "the surface after the step", "is": "a minimum", "lengths_Å": {"Si46–Br77": 2.26}, "bonded_neighbours_Å": {"Si46": "Br77 2.26, Si37 2.34, Si45 2.34, Si43 2.35", "Br77": "Si46 2.26"}, "loewdin_charges_e": {"Si46": 0.3, "Br77": -0.2, "mean of all atoms": 0.04}, "gap_eV": {"r²SCAN+rVV10": 1.42, "HSE06-D3(BJ)": 1.84}, "band_edges_from_the_vacuum_eV": {"r²SCAN+rVV10": {"highest_filled": -5.24, "lowest_empty": -3.82}, "HSE06-D3(BJ)": {"highest_filled": -5.48, "lowest_empty": -3.64}}, "dipole_e_Å": -0.12}, {"state": "the leaving gas", "is": "a molecule of SiBr₄", "lengths_Å": {"Si72–Br76": 2.19}, "bonded_neighbours_Å": {"Si72": "Br73 2.19, Br76 2.19, Br74 2.19, Br75 2.19", "Br76": "Si72 2.19"}, "loewdin_charges_e": {"Si72": 0.9, "Br76": -0.14, "mean of all atoms": 0.07}, "homo_lumo_gap_eV": {"r²SCAN+rVV10": 5.37, "HSE06-D3(BJ)": 6.11}}]}, "structures": {"about": "Positions in Å of the reacting groups and the atoms that hold them, with the vacuum along +z. The minima and saddles are r²SCAN+rVV10's. The slab is periodic in its plane, so two bonded atoms may be printed a cell apart.", "the path's start": "Si37 5.78 5.55 13.81; Si43 1.93 5.56 13.84; Si45 3.84 2.20 13.81; Si46 3.86 4.43 14.59; Si72 3.89 4.40 16.95; Br73 3.76 6.44 17.80; Br74 2.22 3.20 17.79; Br75 5.74 3.48 17.77; Br76 -0.16 8.00 18.59; Br77 -0.16 6.06 17.28", "the saddle": "Si37 5.78 5.56 13.88; Si43 1.94 5.54 13.82; Si45 3.84 2.20 13.88; Si46 3.87 4.42 14.74; Si72 4.44 4.10 17.47; Br73 5.18 5.86 18.62; Br74 3.29 2.61 18.67; Br75 6.37 2.97 17.30; Br76 0.52 6.36 18.32; Br77 2.30 5.33 16.96", "the path's end": "Si37 5.78 5.55 13.76; Si43 1.91 5.55 13.77; Si45 3.84 2.21 13.76; Si46 3.85 4.43 14.48; Si72 5.70 1.80 19.69; Br73 4.90 3.72 20.39; Br74 6.39 0.62 21.41; Br75 7.41 2.17 18.35; Br76 4.14 0.69 18.62; Br77 3.88 4.41 16.74"}, "notes_on_the_results": {"doubts": ["Another proposed path, which might be lower, came to nothing in DFT. It reacted in another way first."]}, "run_times": ["relaxations with the learned potential PET-MAD and D3(BJ) (75 atoms): 34 s on 8 vCPUs (Intel Xeon).", "r²SCAN+rVV10 relaxation, with the learned potential PET-MAD choosing the steps, 11 runs (72 to 77 atoms): 21 to 208 s each on 16 vCPUs (AMD EPYC, AMD EPYC 9755, Intel Xeon).", "r²SCAN+rVV10 single point, with a search for lower electronic states, 14 runs (72 to 77 atoms): 42 to 181 s each on 16 vCPUs (AMD EPYC, AMD EPYC 9755, Intel Xeon, Intel Xeon 6975P-C).", "search for the step's paths with the learned potential PET-MAD and D3(BJ) (77 atoms): 2,730 s on 16 vCPUs (AMD EPYC).", "starts for a second search with the learned potential PET-MAD and D3(BJ) (77 atoms): 121 s on 8 vCPUs (AMD EPYC).", "searches for saddles and their ends with a learned potential, and not DFT (77 atoms): 173 s on one shared H100.", "single points on a second search's paths with the learned potential PET-MAD and D3(BJ) (77 atoms): 99 s on 4 vCPUs (Intel Xeon).", "r²SCAN+rVV10 relaxation of a molecule in the DFT code, with the learned potential PET-MAD choosing the steps, 3 runs (2 to 5 atoms): 9 to 47 s each on 8 vCPUs (AMD EPYC, AMD EPYC 9755).", "r²SCAN+rVV10 single point of a molecule in the DFT code, with a search for lower electronic states, 3 runs (2 to 5 atoms): 12 to 123 s each on 8 vCPUs (AMD EPYC, AMD EPYC 9755).", "r²SCAN+rVV10 search for saddles and their ends in the DFT code, with the learned potential PET-MAD choosing the steps (77 atoms): 3,648 s on 16 vCPUs (Intel Xeon).", "search for the lowest product with the learned potential PET-MAD and D3(BJ) (77 atoms): 67 s on 16 vCPUs (Intel Xeon).", "first guesses at the step's saddles with the learned potential PET-MAD and D3(BJ) (77 atoms): 278 s on 16 vCPUs (AMD EPYC).", "relaxations with a learned potential, and not DFT (72 atoms): 11 s on one shared H100.", "checks of the proposed structures with the learned potential PET-MAD and D3(BJ) (77 atoms): 38 s on 8 vCPUs (AMD EPYC).", "rev-vdW-DF2 single point of a molecule in the DFT code, with a search for lower electronic states, 2 runs (2 to 5 atoms): 9 to 23 s each on 8 vCPUs (AMD EPYC).", "RPBE single point of a molecule in the DFT code, with a search for lower electronic states, 2 runs (2 to 5 atoms): 5 to 12 s each on 8 vCPUs (AMD EPYC).", "HSE06-D3(BJ) single point of a molecule in the DFT code, with a search for lower electronic states, 2 runs (2 to 5 atoms): 8 to 13 s each on 8 vCPUs (AMD EPYC).", "rev-vdW-DF2 single point, with a search for lower electronic states (75 atoms): 34 s on 16 vCPUs (AMD EPYC).", "RPBE single point, with a search for lower electronic states (75 atoms): 26 s on 16 vCPUs (AMD EPYC).", "HSE06-D3(BJ) single point, with a search for lower electronic states (75 atoms): 13 s on one H200.", "rev-vdW-DF2 single points on 4 structures in the DFT code, with a search for lower electronic states (77 atoms): 469 s on 16 vCPUs (AMD EPYC 9755).", "RPBE single points on 4 structures in the DFT code, with a search for lower electronic states (77 atoms): 199 s on 16 vCPUs (Intel Xeon 6975P-C).", "HSE06-D3(BJ) single points on 4 structures in the DFT code, with a search for lower electronic states (77 atoms): 2,135 s on 16 vCPUs (AMD EPYC 9755).", "r²SCAN+rVV10 force constants by finite differences in the DFT code, 5 runs (72 to 77 atoms): 280 to 819 s each on 16 vCPUs (AMD EPYC, AMD EPYC 9755, Intel Xeon, Intel Xeon 6975P-C).", "r²SCAN+rVV10 force constants by finite differences in the DFT code, 2 runs (2 to 5 atoms): 21 to 54 s each on 8 vCPUs (AMD EPYC).", "single points of a molecule or a capped cluster in HSE06-D3(BJ), ωB97M-V, r²SCAN+rVV10, in a triple-zeta basis, in the DFT code, 7 runs (2 to 19 atoms): 4 to 110 s each on 8 vCPUs (AMD EPYC, Intel Xeon)."]}